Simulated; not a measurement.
{"formula": "TiCr5", "space_group": "Cmmm", "property": "magnetic ground state among collinear orders", "method": {"name": "r²SCAN", "program": "dft", "known_error": "On metals of V to Ni other than oxides and halides in our tests, it told rightly whether a magnet has a net moment or is an antiferromagnet in 82 of 96, made strong magnets' net moments 14% too large on average, and gave moments to 13 of 22 that have no magnetic order. Its competing phases and elements may have used any of our builds. Put on one zero, their energies agreed within 0.13 meV per atom in nine of ten, but about one magnetic run in fifty ended in another state."}, "notes": ["The moments are spins alone, and a site's is that within a sphere whose radius is about 0.4 of its atom's shortest bond.", "A label such as Cr1 counts that element's sites, in the structure's order.", "Moments that are too large can reverse the polarisation's sign, as they do in iron.", "r²SCAN puts the magnetic metals Cr, Fe and Co too low in energy beside many of their compounds, so one that has been made can seem unstable, most of all where that element is among its competing phases.", "In our tests r²SCAN made most magnetic metals' net moments too large, a few by over half. A weak moment can be several times too large, and even a large one may not be real.", "r²SCAN's large moments on Cr made several metals' volumes over 5% too large in our tests."], "caution": "Some of these results are doubtful; see the notes after them.", "values": {"magnetic_order": "ferrimagnetic", "kind_of_order_is_decided_in_this_method": true, "net_moment_μB_per_formula_unit": 1.75, "magnetisation_T": 0.25, "site_moments_μB": {"Ti": -0.44, "Cr1": 2.28, "Cr2": -2.57, "Cr3": 2.5}, "spin_polarisation_at_fermi_level_percent": -75, "list_of_orders": [{"order": "the ground state's order (spins opposed in all of the Cr2–Cr3 pairs at 2.56 Å, all of the Cr1–Cr2 pairs at 2.60 Å, none of the Cr1–Cr1 pairs at 2.99 Å and none of the Cr1–Cr3 pairs at 3.06 Å)", "energy_meV_per_magnetic_atom": -376}, {"order": "spins opposed in none of the Cr2–Cr3 pairs at 2.56 Å, half of the Cr1–Cr2 pairs at 2.60 Å, none of the Cr1–Cr1 pairs at 2.99 Å and half of the Cr1–Cr3 pairs at 3.06 Å (1.5 to 2.3 μB on Cr)", "energy_meV_per_magnetic_atom": -51}, {"order": "spins opposed in all of the Cr1–Cr1 pairs at 2.99 Å and none of the Cr1–Cr3 pairs at 3.06 Å (0.6 to 1.2 μB on only 3/5 of the Cr)", "energy_meV_per_magnetic_atom": -12.6}, {"order": "parallel spins on Cr1 with Cr3 opposed (0.4 to 1.2 μB on only 3/5 of the Cr)", "energy_meV_per_magnetic_atom": 0}]}, "structure": {"cell": {"a": 4.267, "b": 12.791, "c": 2.992}, "sites": [["Ti", "2a", 0, 0, 0], ["Cr", "2c", 0.5, 0, 0.5], ["Cr", "4i", 0, 0.334, 0], ["Cr", "4j", 0, 0.1714, 0.5]], "relaxed_in": "r²SCAN", "starting_structure": "a calculated one from the Alexandria database"}, "ground_state": {"method": "r²SCAN", "program": "dft", "energy_above_hull_meV_per_atom": 67}, "notes_on_the_results": {"notes": ["By their coarse meshes of k-points, the list's energies can be several meV off.", "The polarisation is averaged over about 0.1 eV, and is negative since it favours the minority spin.", "Spins are opposed in all of the Cr2–Cr3 pairs at 2.56 Å and in all of the Cr1–Cr2 pairs at 2.60 Å.", "This is the lowest state found from 44 collinear starts. The list's distances and energies, per Cr, are from rougher runs with fewer k-points, on one structure close to the final one. With the two compared states relaxed and with the full k-points, this state lies 222 meV per Cr below the state without moments."]}}